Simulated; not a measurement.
{"material": "amorphous SiO₂/largely crystalline HfO₂ with an oxide layer of 50% Cs and 50% Hg", "family": "dipole layers between amorphous silica and largely crystalline hafnia", "design": {"dopant": "Hg", "codopant": "Cs", "share": 50}, "added_cations_1e14_per_cm2": {"Cs": 3.63, "Hg": 3.63}, "method": "Learned potentials made this structure. NEP89 quenched the two films, and PET-MAD relaxed them, and then, with every mass set to 25 u, melted the middle of the stack at 5000 K, held it at 3200 K for 4.5 ps, cooled it to 1400 K in 9 ps and then to 100 K, and relaxed it. r²SCAN at 500 eV (PAW, Γ point, dipole correction) then relaxed it for up to 12 steps, towards 0.12 eV/Å. Atoms tagged 0 stayed where the potentials put them, and those tagged 2 moved as one body. The undoped stacks' and crystalline oxides' values were calculated beforehand in the DFT code, with the same PAW files. A threshold shift is the vacuum step of a blank, which is the same stack with a layer of HfO₂, less this stack's.", "check_against_measurements": "This method missed its check: for six elements, differences between mean shifts were 0.32 V off, where 0.25 was allowed and predicting no change gives 0.44. That supports a large change's direction, and not its size. The other quantities are unchecked. No measured shift was compared for Cs. No measured shift was compared for Hg.", "limits": "There is no silicon channel, gate metal or fixed charge, and the layer was put at the interface by hand. The potentials have no explicit long-range electrostatics. PET-MAD's energies favour large dipoles more than r²SCAN's do, so it probably exaggerates differences between layers. The slab's free faces can set its gap. The melt's height is fixed by an assumed volume for each oxide, which the added thickness mostly repeats.", "note": "This is one small glass. Its step scatters from glass to glass by 0.6 to 1.2 V, depending on the layer, so only the mean of many is a prediction. A state's shares are as the DFT code divides it among the atoms, and another division would give other shares.", "zero_of_the_shifts": "The blank only adds HfO₂ to HfO₂, which should shift nothing, yet its vacuum step lies 0.26 ± 0.05 V from that of the stack with no layer, for an unknown cause. So the zero of these shifts is unsure by about that much, and those from the blank were mostly more negative than the measured ones.", "threshold_shift_of_all_cells_V": {"mean": -1.656, "standard_error": 0.107, "cells": 99, "mean_from_the_stack_with_no_layer": -1.392}, "r2SCAN": {"vacuum_step_hafnia_less_silica_eV": 0.303, "slab_gap_eV": 0.842, "highest_filled_state_shares": {"Si": 0.0, "O": 0.95, "Hf": 0.05, "Hg": 0.0, "Cs": 0.0}, "lowest_empty_state_shares": {"Si": 0.0, "O": 0.53, "Hf": 0.02, "Hg": 0.44, "Cs": 0.01}, "threshold_shift_V": -1.707, "largest_force_left_eV_per_angstrom": 1.024, "dopants": {"Cs": {"effective_coordination_number": 4.56, "oxygen_bond_angstrom": 3.002, "share_of_its_oxygens_on_Si": 0.33, "share_of_its_oxygens_on_Hf": 0.67}, "Hg": {"effective_coordination_number": 2.83, "oxygen_bond_angstrom": 2.352, "share_of_its_oxygens_on_Si": 0.2, "share_of_its_oxygens_on_Hf": 0.7}}, "Si_O_Si_bridges": 48, "oxygens_on_one_Si": 1, "O_O_bonds": 1}, "structure_from_the_learned_potentials": {"cell_angstrom": [10.5, 10.5, 30.0], "elements": "Si O Si O O Si Si O Si O O O O Si O Si O O O O Si O Si O O Si Si Si O O O O Si O O Si O O O Si O O O Si O Si O O O O O O O Si Si O O O O O O O Si Si Si O Si O O Si O O O Hf O O O Hf Hf O Hf O O O O O O O O O O Hf O O O Hf O O O Hf O O O O O Hf O O O Hf O Hf O Hf Hf O Hf O O O O O Hf Hf O Hf Hf O O O Hf O Hf Hf O O Hf O O O Hf O Hf Hf Hg O Hg Cs Cs Cs Hg O Cs O O O Hg O", "tags": "00001100011011111111101000011110101011010100110101001100111000000000110012211121221212212221111111212211222122122122121112221111221221122122211111111111111111", "positions_angstrom": [[4.75, 7.036, 8.774], [2.42, 5.132, 6.028], [0.911, 1.338, 6.293], [9.968, 1.146, 5.524], [8.252, 0.554, 12.12], [7.342, 5.621, 9.5], [4.015, 5.354, 6.406], [6.361, 6.863, 8.984], [9.177, 10.267, 5.957], [10.26, 8.148, 9.989], [5.603, 0.583, 11.97], [8.077, 5.046, 8.127], [1.826, 3.79, 12.607], [4.202, 0.657, 11.128], [6.26, 4.546, 10.162], [0.15, 8.222, 11.574], [3.007, 4.386, 10.376], [9.699, 7.225, 12.372], [4.521, 0.79, 9.547], [2.179, 8.809, 9.378], [1.655, 4.66, 9.525], [4.184, 5.686, 8.015], [2.935, 8.416, 10.745], [8.884, 2.545, 8.239], [4.571, 6.675, 5.618], [6.017, 2.934, 6.381], [1.333, 4.062, 6.622], [6.976, 1.321, 11.504], [1.764, 7.816, 11.725], [6.953, 5.362, 12.59], [3.523, 9.732, 11.47], [9.097, 10.41, 7.597], [0.312, 3.586, 11.949], [2.568, 8.235, 5.637], [3.33, 1.936, 11.576], [8.727, 3.839, 7.266], [0.02, 9.772, 12.075], [7.036, 1.222, 9.884], [7.56, 3.459, 6.176], [8.638, 5.834, 12.46], [10.188, 4.301, 6.629], [6.923, 2.826, 12.032], [1.618, 2.688, 5.787], [0.97, 7.788, 8.99], [1.386, 6.232, 9.222], [9.806, 0.647, 11.618], [4.386, 8.223, 7.714], [10.469, 2.003, 12.21], [6.209, 0.022, 7.633], [9.82, 0.75, 10.017], [0.701, 8.116, 7.455], [10.209, 9.089, 5.437], [0.451, 3.957, 10.368], [3.208, 3.559, 11.752], [6.171, 10.5, 6.003], [0.667, 1.459, 7.893], [8.387, 5.962, 10.694], [4.628, 4.104, 12.341], [4.117, 7.387, 10.267], [5.818, 1.536, 5.542], [7.659, 10.104, 5.427], [1.819, 3.884, 8.143], [4.148, 8.184, 6.091], [5.887, 1.155, 8.743], [1.2, 8.951, 6.151], [4.926, 4.071, 5.989], [9.696, 1.158, 8.483], [5.078, 9.391, 5.502], [9.657, 4.501, 12.569], [6.17, 4.244, 11.758], [1.77, 10.483, 6.163], [5.759, 2.565, 7.952], [3.959, 9.393, 18.772], [4.293, 2.541, 24.148], [0.293, 9.545, 22.56], [6.656, 4.213, 20.906], [6.908, 3.29, 17.758], [5.148, 9.8, 20.467], [6.959, 7.791, 23.046], [6.635, 2.407, 18.905], [4.295, 6.04, 24.147], [3.15, 0.792, 24.57], [7.301, 7.806, 17.274], [5.592, 7.79, 24.518], [4.18, 7.86, 20.855], [0.295, 6.043, 22.56], [5.543, 9.544, 22.562], [10.056, 9.57, 15.283], [0.34, 4.291, 24.515], [8.069, 2.541, 22.757], [8.071, 6.042, 22.755], [0.171, 2.43, 20.409], [4.814, 9.018, 15.882], [9.476, 4.229, 20.74], [1.645, 6.138, 19.031], [5.347, 6.166, 20.413], [1.248, 2.701, 18.743], [9.062, 9.518, 18.9], [8.399, 4.292, 24.568], [0.146, 5.95, 20.441], [5.54, 2.543, 22.561], [3.151, 7.792, 24.569], [1.285, 9.195, 18.819], [6.776, 7.822, 20.767], [0.29, 2.54, 22.557], [9.544, 2.54, 24.145], [3.148, 4.292, 24.573], [6.414, 9.852, 18.821], [5.59, 4.29, 24.518], [9.547, 9.541, 24.148], [6.707, 0.804, 20.914], [9.544, 6.04, 24.145], [0.343, 0.793, 24.517], [8.006, 4.233, 19.355], [1.708, 4.292, 23.044], [2.821, 9.542, 22.758], [0.078, 9.545, 20.481], [5.543, 6.041, 22.56], [4.092, 2.954, 18.588], [1.494, 7.846, 20.987], [9.286, 5.871, 18.802], [8.401, 0.794, 24.572], [4.295, 9.542, 24.147], [6.958, 0.792, 23.047], [9.374, 0.711, 20.792], [8.074, 7.578, 19.132], [5.43, 8.466, 17.557], [4.163, 0.973, 20.607], [2.818, 2.542, 22.759], [2.822, 6.041, 22.758], [5.059, 2.714, 20.327], [5.591, 0.793, 24.519], [1.707, 0.791, 23.043], [2.789, 7.846, 19.397], [6.787, 5.884, 19.039], [8.07, 9.542, 22.764], [1.71, 7.792, 23.044], [1.334, 0.734, 20.929], [8.401, 7.789, 24.572], [0.342, 7.793, 24.516], [6.957, 4.292, 23.044], [9.117, 2.403, 18.925], [7.989, 0.714, 19.361], [2.547, 4.169, 18.887], [9.473, 7.651, 14.936], [4.089, 4.59, 20.439], [7.019, 0.703, 15.904], [6.111, 8.385, 13.492], [3.196, 0.945, 16.91], [10.204, 2.866, 16.122], [1.04, 6.222, 16.452], [2.339, 4.596, 16.886], [5.302, 4.977, 16.104], [8.445, 6.126, 14.146], [4.386, 6.826, 18.456], [9.546, 7.696, 20.611], [0.39, 9.31, 17.045], [1.47, 4.226, 20.865]]}, "structure_after_r2SCAN": {"cell_angstrom": [10.5, 10.5, 30.0], "elements": "Si O Si O O Si Si O Si O O O O Si O Si O O O O Si O Si O O Si Si Si O O O O Si O O Si O O O Si O O O Si O Si O O O O O O O Si Si O O O O O O O Si Si Si O Si O O Si O O O Hf O O O Hf Hf O Hf O O O O O O O O O O Hf O O O Hf O O O Hf O O O O O Hf O O O Hf O Hf O Hf Hf O Hf O O O O O Hf Hf O Hf Hf O O O Hf O Hf Hf O O Hf O O O Hf O Hf Hf Hg O Hg Cs Cs Cs Hg O Cs O O O Hg O", "tags": "00001100011011111111101000011110101011010100110101001100111000000000110012211121221212212221111111212211222122122122121112221111221221122122211111111111111111", "positions_angstrom": [[4.75, 7.036, 8.774], [2.42, 5.132, 6.028], [0.911, 1.338, 6.293], [9.968, 1.146, 5.524], [8.255, 0.545, 12.103], [7.344, 5.624, 9.494], [4.015, 5.354, 6.406], [6.361, 6.863, 8.984], [9.177, 10.267, 5.957], [10.28, 8.205, 9.981], [5.593, 0.621, 11.955], [8.077, 5.046, 8.127], [1.844, 3.815, 12.613], [4.194, 0.683, 11.115], [6.269, 4.543, 10.15], [0.173, 8.253, 11.57], [3.011, 4.406, 10.372], [9.73, 7.231, 12.31], [4.514, 0.805, 9.535], [2.193, 8.807, 9.353], [1.656, 4.666, 9.524], [4.184, 5.686, 8.015], [2.942, 8.435, 10.725], [8.884, 2.545, 8.239], [4.571, 6.675, 5.618], [6.017, 2.934, 6.381], [1.333, 4.062, 6.622], [6.984, 1.323, 11.492], [1.78, 7.832, 11.704], [6.999, 5.334, 12.575], [3.515, 9.76, 11.449], [9.097, 10.41, 7.597], [0.321, 3.608, 11.96], [2.568, 8.235, 5.637], [3.314, 1.953, 11.569], [8.727, 3.839, 7.266], [0.037, 9.8, 12.092], [7.041, 1.215, 9.874], [7.56, 3.459, 6.176], [8.673, 5.875, 12.454], [10.188, 4.301, 6.629], [6.96, 2.827, 12.017], [1.618, 2.688, 5.787], [0.97, 7.788, 8.99], [1.374, 6.232, 9.216], [9.816, 0.664, 11.618], [4.386, 8.223, 7.714], [10.463, 2.031, 12.2], [6.209, 0.022, 7.633], [9.831, 0.757, 10.016], [0.701, 8.116, 7.455], [10.209, 9.089, 5.437], [0.458, 3.973, 10.378], [3.222, 3.576, 11.741], [6.171, 10.5, 6.003], [0.667, 1.459, 7.893], [8.386, 5.978, 10.681], [4.654, 4.097, 12.315], [4.124, 7.4, 10.262], [5.818, 1.536, 5.542], [7.659, 10.104, 5.427], [1.819, 3.884, 8.143], [4.148, 8.184, 6.091], [5.887, 1.155, 8.743], [1.2, 8.951, 6.151], [4.926, 4.071, 5.989], [9.696, 1.158, 8.483], [5.078, 9.391, 5.502], [9.7, 4.552, 12.598], [6.198, 4.235, 11.744], [1.77, 10.483, 6.163], [5.759, 2.565, 7.952], [5.369, 9.908, 18.508], [5.539, 3.237, 23.949], [1.539, 10.24, 22.36], [7.892, 4.92, 20.65], [8.125, 4.004, 17.666], [6.492, 10.38, 20.278], [8.205, 8.487, 22.846], [7.824, 2.935, 18.623], [5.542, 6.736, 23.948], [4.396, 1.488, 24.371], [8.65, 8.445, 16.956], [6.838, 8.485, 24.318], [5.425, 8.49, 20.665], [1.541, 6.739, 22.36], [6.79, 10.239, 22.362], [11.379, 8.819, 15.155], [1.586, 4.987, 24.315], [9.315, 3.237, 22.557], [9.318, 6.737, 22.555], [1.382, 3.173, 20.224], [5.835, 9.068, 15.709], [10.699, 4.978, 20.543], [2.836, 6.844, 18.808], [6.578, 6.769, 20.282], [2.488, 3.449, 18.559], [10.478, 10.288, 18.544], [9.646, 4.987, 24.368], [1.341, 6.697, 20.248], [6.787, 3.238, 22.362], [4.398, 8.488, 24.37], [2.634, 9.934, 18.578], [8.004, 8.496, 20.673], [1.536, 3.236, 22.358], [10.791, 3.236, 23.945], [4.395, 4.988, 24.373], [7.876, 10.178, 18.7], [6.837, 4.986, 24.318], [10.794, 10.236, 23.949], [7.96, 1.459, 20.663], [10.79, 6.736, 23.946], [1.589, 1.488, 24.317], [9.255, 5.047, 19.13], [2.954, 4.987, 22.844], [4.068, 10.238, 22.558], [1.406, 10.308, 20.283], [6.79, 6.736, 22.361], [5.321, 3.678, 18.39], [2.717, 8.545, 20.769], [10.493, 6.635, 18.598], [9.648, 1.489, 24.373], [5.541, 10.237, 23.947], [8.204, 1.487, 22.847], [10.617, 1.402, 20.557], [9.246, 8.441, 18.999], [6.654, 8.76, 17.351], [5.455, 1.551, 20.273], [4.065, 3.238, 22.56], [4.068, 6.736, 22.558], [6.334, 3.303, 20.124], [6.838, 1.489, 24.32], [2.954, 1.486, 22.843], [4.052, 8.496, 19.231], [7.989, 6.723, 18.835], [9.316, 10.238, 22.564], [2.956, 8.487, 22.844], [2.592, 1.454, 20.69], [9.647, 8.484, 24.372], [1.588, 8.488, 24.316], [8.203, 4.987, 22.844], [10.325, 3.16, 18.765], [9.27, 1.408, 19.124], [3.811, 4.887, 18.806], [9.774, 7.519, 15.022], [5.317, 5.195, 20.338], [8.998, 0.611, 15.834], [6.275, 8.39, 13.131], [4.319, 1.5, 17.006], [11.383, 3.791, 16.126], [2.851, 7.065, 16.281], [3.56, 5.245, 16.655], [6.317, 5.056, 15.807], [8.41, 6.296, 14.088], [5.482, 7.279, 18.272], [10.762, 8.48, 20.361], [1.562, 9.349, 16.99], [2.694, 4.957, 20.65]]}, "run_times": ["melt and quench of 2 cells with the learned potential PET-MAD, 64 runs (158 atoms): 2,548 to 8,130 s each on 4 vCPUs (AMD EPYC, Intel Xeon).", "r²SCAN relaxation, 119 runs (158 atoms): 164 to 1,508 s each on 16 vCPUs (AMD EPYC, Intel Xeon).", "HSE06 single point, 3 runs (158 atoms): 474 to 675 s each on 16 vCPUs (AMD EPYC)."]}